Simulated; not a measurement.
{"fragment": "CF3CO", "formula": "C2OF3", "covered_by": "O*, 6 in the cell, or 5.8 a nm²", "face": "Ir(111)", "about": "Part of a network of reactions for the thermal atomic layer deposition of Ir on itself. The slab was cut from the crystal at rev-vdW-DF2's lattice (a = 3.859 Å), and is 11.1 Å thick, with its lowest 67% of atoms held. In rev-vdW-DF2's tests of this slab with Cl, CO and an adatom, a finer k-mesh than the energies' moved an energy of adsorption by up to 0.02 eV (1.0%), a wider cell (where the site was the same) by 0.05 eV (2.3%), and more held layers by 0.06 eV (2.9%), where the percentages are of those energies' mean size.", "method": "Plane-wave PAW DFT in our DFT code. rev-vdW-DF2 made the structures and vibrations, from starts that learned potentials proposed, and r²SCAN+rVV10, optB88-vdW and RPBE are single points on those structures. optB88-vdW is close kin to rev-vdW-DF2, so their agreement shows little. RPBE has no dispersion, so it binds large fragments too weakly, to the slab and to each other. A star marks what is adsorbed. Energies are electronic, with no zero-point energy unless they say so. PET-MAD ran with D3 dispersion. The slab is Ir96, with its lowest 64 atoms held, in a cell of 1.03 nm² by 27.5 Å, with a dipole correction. Its k-mesh is 2×2 shifted for structures and 3×3 shifted for energies, which are extrapolated from a Gaussian smearing of 0.2 eV. Each energy had a search for lower electronic states. rev-vdW-DF2's also tested for a magnet, and the other methods have spin only where it found one. In a bond or a structure the slab's atoms are marked (s) and the layer's (l), and z is from the slab's highest atom under the layer alone. Atoms count as bonded within 1.22 times the sum of their covalent radii plus 0.1 Å, and hollows of different stacking aren't told apart. Wavenumbers are with the slab held still, so by the reduced mass the stretch of a bond to one of its atoms is too low, by up to about half where that atom is much the lighter. The layer is held still too, so the stretch of a heavy atom's bond to one of its light atoms can be several times too low. The layer's copies are spectators, and whatever the equation names is added to them. Every structure has that same count, which stay whole on the slab but are arranged anew, and its energy is taken against the layer alone, as its own search arranged it, which needn't be the lowest way. What is added can squeeze the spectators into the rest of a small cell, which can cost more than on a wide face at this coverage. Only a metal atom that is added, bare or in a complex, may bond to spectators, and not if one of its ligands is their like. Any other bond to one counts as another species, and so as another step. Whether such a layer would form, or last at a process's temperature, isn't tested here.", "the_layer_alone_in_rev-vdW-DF2": {"copies_by_their_bonds": {"O to 3 Ir": 6}}, "known_errors": ["Against 9 binding energies of H, O and small molecules on Ru, Rh and Ir, derived from measurements, the mean absolute error was 0.33 eV (29% of the mean size) in rev-vdW-DF2, 0.49 (43%) in r²SCAN+rVV10, 0.33 (29%) in optB88-vdW and 0.29 (25%) in RPBE. In rev-vdW-DF2, all of them were too strong. RPBE's error is mostly that of NH₃ and two alkanes, which it binds too weakly or not at all. In rev-vdW-DF2, 7 differences between them of over 0.2 eV (0.61 on average) were 25% off, and 100% had the right sign. So rev-vdW-DF2 missed our pass mark (0.2 eV and 25%, with differences under 50% off and 85% right in sign). Trends between faces are barely tested. No measured case had a halogen, a precursor or a large ligand, or was on Mo or a compound.", "That check is of clean faces. Among spectators only two values were checked, water's binding among O on Ru and CO's barrier to burning among O on Rh (with 0.44 of a layer, against the measured 0.5), and the mean absolute error was 0.18 eV (20% of the mean size) in rev-vdW-DF2, 0.33 (37%) in r²SCAN+rVV10, 0.18 (21%) in optB88-vdW and 0.27 (30%) in RPBE. These are too few for a pass.", "A lower arrangement may exist. A fragment that is no step's reactant has seldom had such a start.", "Of 161 random states and tops on covered faces, a search twice as long from another seed found one lower by over 0.1 eV for 29 (18%), by 1.12 eV at most, and only a higher one for 25. It found one for 1 of the 2 that had none.", "In 14 random cases with no spin in the narrower cells, VASP's r²SCAN+rVV10 gave the saddles' heights over their two ends within 0.008 eV of this program's on average (1.0% of their mean size), and 0.04 eV at worst."], "search": "The learned potential PET-MAD relaxed 72 starts, and then 32 changes to the lowest. Some were set aside, as it bonded to a spectator (11 starts); it broke up (1 start). Another learned potential relaxed the lowest again. DFT relaxed 5 of the proposed structures.", "reaction": "H2O(g) + 2 CH4(g) + 3 HF(g) → CF3CO* + 6.5 H2(g)", "its_energy_eV": {"covered": {"rev-vdW-DF2": 3.88, "r²SCAN+rVV10": 3.98, "optB88-vdW": 3.74, "RPBE": 5.29, "range": "1.55 eV, 37% of their mean size (0.24 eV without RPBE)", "signs": "agree"}, "clean": {"rev-vdW-DF2": 3.64, "r²SCAN+rVV10": 3.71, "optB88-vdW": 3.49, "RPBE": 4.97}}, "rise_from_the_clean_face_eV": {"rev-vdW-DF2": 0.24, "r²SCAN+rVV10": 0.27, "optB88-vdW": 0.25, "RPBE": 0.32, "range": "0.08 eV, 30% of their mean size (0.03 eV without RPBE)", "signs": "agree"}, "in_rev-vdW-DF2": {"bonded": "O to 1 Ir; C to 1 Ir", "bonded_on_the_clean_face": "O to 1 Ir; C to 1 Ir", "bonds_to_the_slab_Å": {"O1–Ir(s)": [2.17], "C2–Ir(s)": [1.97]}, "own_bonds_Å": {"O1–C2": 1.26, "C2–C3": 1.55, "C3–F4": 1.34, "C3–F5": 1.34, "C3–F6": 1.35}, "bader_charge_e": -0.31, "bader_charges_e": {"O1": -1.0, "C2": 0.72, "C3": 1.81, "F4": -0.63, "F5": -0.61, "F6": -0.61}, "work_function_eV": {"the_layer_alone": 6.13, "with_it": 6.27}, "wavenumbers_cm-1": "33 37 70 146 156 248 253 417 442 482 549 624 709 910 1089 1134 1176 1404", "to_the_nearest_spectators_Å": ["F6–O(l) 3.13", "C2–O(l) 3.38", "O1–O(l) 3.41"], "structure_Å": "O1 0.00 0.00 1.98; C2 -0.62 1.09 1.83; C3 -1.12 1.75 3.15; F4 -1.03 3.09 3.08; F5 -0.40 1.33 4.21; F6 -2.41 1.41 3.34; Ir(s) 0.36 -0.57 -0.09; Ir(s) -0.97 1.74 0.01; O(l) -3.64 3.35 1.21; O(l) 1.72 3.44 1.22; O(l) 3.16 1.02 1.23"}, "run_times": ["a search for a fragment's layers with the learned potential PET-MAD (114 atoms): 1,346 s on 16 vCPUs (AMD EPYC).", "anneals by molecular dynamics, and relaxations with a learned potential, and not DFT (102 atoms): 136 s on one shared H100.", "relaxations with a learned potential, and not DFT, 2 runs (102 to 108 atoms): 1 to 2 s each on one shared H100.", "rev-vdW-DF2 relaxation of a slab in our DFT code, 9 runs (102 to 108 atoms): 75 to 265 s each on 16 vCPUs (AMD EPYC, Intel Xeon).", "rev-vdW-DF2 single point on a slab in our DFT code, with a search for lower electronic states, 4 runs (102 to 108 atoms): 43 to 2,356 s each on 16 vCPUs (AMD EPYC, Intel Xeon).", "a search for a fragment's poses with the learned potential PET-MAD (102 atoms): 663 s on 16 vCPUs (Intel Xeon).", "a search for a fragment's poses among spectators with the learned potential PET-MAD (108 atoms): 296 s on 16 vCPUs (AMD EPYC).", "r²SCAN+rVV10 single point on a slab in our DFT code, with a search for lower electronic states, 2 runs (102 to 108 atoms): 228 to 281 s each on 16 vCPUs (AMD EPYC).", "optB88-vdW single point on a slab in our DFT code, with a search for lower electronic states, 2 runs (102 to 108 atoms): 60 to 98 s each on 16 vCPUs (AMD EPYC).", "RPBE single point on a slab in our DFT code, with a search for lower electronic states, 2 runs (102 to 108 atoms): 61 to 73 s each on 16 vCPUs (AMD EPYC).", "rev-vdW-DF2 force constants of an adsorbate by finite differences in our DFT code (108 atoms): 777 s on 16 vCPUs (AMD EPYC)."]}